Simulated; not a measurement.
{"formula": "MgCdO2", "space_group": "R-3m", "property": "point defect", "of": {"defect": "interstitial H"}, "method": {"name": "DD-RSH-CAM supercell at one k-point, with the atoms held where r²SCAN left them after a search in PBEsol, and corrected for its size", "program": "VASP 6.6.1, with our DFT code for the band gap and the permittivities, and pydefect 0.10.1 for the correction", "known_error": "Hydrogen's levels were 0.13 eV from measured ones on average in eight semiconductors."}, "notes": ["Charges from +1 to −1 were calculated, in a supercell of 72 atoms whose images lie 9.5 Å apart. There, at one mean-value k-point, away from Γ, VASP relaxed ten defect structures with PBEsol, and then, with r²SCAN, the best at each charge that the defect held. A relaxation stops, often at its first step in the second functional, once it is predicted to gain under 4 meV more in the first or 8 meV in the second, and that gain is counted. One that runs out of steps may have up to 50 meV left. The size correction (after Kumagai and Oba) uses a static permittivity of 13.5 to 14.9 by axis.", "VASP then ran DD-RSH-CAM on four of the defect's structures and on the perfect cell, with the atoms held. Those are the states that were stable in r²SCAN or might become so, and the hybrid hasn't tested any other charge. The valence-band top is the perfect cell's highest level, moved by r²SCAN's step from its k-point to the true top, and the gap of 4.0 eV is DD-RSH-CAM's by our DFT code. DD-RSH-CAM's share of exact exchange falls from 100% at short range to 24% at long range, which is the inverse of the crystal's electronic permittivity, and is half way between at 0.3 Å.", "Only its likeliest places were calculated, so a lower one may have been missed. Only the nearest neighbours are listed, so longer bonds may be left out.", "The remaining notes are on the crystal's structure and ground state.", "The gap of an oxide of Zn, Cd, In or tetravalent Sn in r²SCAN is often half the real one."], "caution": "Some of these results are doubtful; see the notes after them.", "structure": {"cell": {"a": 3.139, "c": 15.717}, "sites": [["Mg", "3a", 0, 0, 0], ["Cd", "3b", 0, 0, 0.5], ["O", "6c", 0, 0, 0.2604]], "relaxed_in": "r²SCAN", "starting_structure": "a calculated one from the Open Quantum Materials Database"}, "values": {"host_band_gap_eV": 4.03, "stable_charges": [1, 0], "transition_levels": [{"charges": "+1/0", "above_valence_band_eV": 4.02, "below_conduction_band_eV": 0.02, "kind": "shallow donor"}]}, "ground_state": {"method": "r²SCAN", "program": "our DFT code", "energy_above_hull_meV_per_atom": 59, "magnetic_order": "none"}, "notes_on_the_results": {"notes": ["As the Fermi level rises through the gap, the defect's charge goes from +1 to 0. (+1/0) is shallow: no deeper state of its electron was found, and a hydrogen-like model with a calculated band mass of 0.26 free-electron masses binds it by roughly 0.017 eV. No negative state was found to be stable in the gap (though the crossing (+1/−1) lies only 0.44 eV inside the conduction band).", "Counting from the valence-band top, the study from r²SCAN's energies, in HSE06's gap of 2.9 eV, has (+1/0) shallow, about 0.017 eV from the conduction-band bottom by a hydrogen-like model.", "At a charge of +1, it has 1 O at 0.96 Å.", "These further numbers aren't settled. Another state at a charge of 0 isn't counted, since some of the charge is in a band. If it is counted, then by DD-RSH-CAM's own states, at +1, 0 and −1, (+1/0) lies 0.25 eV inside the conduction band. The energy of so spread an electron depends on the cell. At its one k-point, the perfect crystal's lowest empty level lies 0.85 eV above the conduction-band bottom, and the electron gains up to 0.46 eV by exchange with itself.", "A shallow level's depth isn't the hybrid's own, since the model takes its mass and permittivity from the study in r²SCAN. In our tests on nine oxides of Zn, Cd or main-group metals, DD-RSH-CAM's gap was always wider than the measured one, by 0.7 eV on average. So this gap may be too wide, and levels may lie nearer one edge or both than is given."]}, "run_times": {"this_property": ["Our DFT code, r²SCAN DFPT permittivity and Born charges with their ground state (4 atoms, 432 k-points, further k-points of its own for the field's response): 19 s on 4 vCPUs (AMD EPYC).", "Our DFT code, RPA@r²SCAN dielectric matrix at one q-point with its ground state (4 atoms, 16 k-points, 401 empty bands, 150 eV screening cutoff): 3 s on 4 vCPUs (AMD EPYC).", "Our DFT code, DD-RSH-CAM single point (4 atoms, 256 k-points): 13 s on 16 vCPUs (AMD EPYC).", "Our DFT code, DD-RSH-CAM's screened stand-in single point with band energies (4 atoms, 256 k-points, bands at 2 k-points): 17 s on 16 vCPUs (Intel Xeon).", "Our DFT code, r²SCAN single point (4 atoms, 256 k-points): 2 s on 4 vCPUs (Intel Xeon 6975P-C).", "Our DFT code, HSE06 single point with band energies (4 atoms, 256 k-points, bands at 2 k-points): 16 s on 16 vCPUs (AMD EPYC).", "Our DFT code, r²SCAN single point with band energies (4 atoms, 500 k-points, bands at 4 k-points): 9 s on 4 vCPUs (Intel Xeon Platinum 8124M).", "Our DFT code, r²SCAN DFPT Γ-point phonons, permittivity and Born charges with their ground state (4 atoms, 432 k-points, further k-points of its own for the field's response): 20 s on 4 vCPUs (Intel Xeon 6975P-C).", "pydefect, finite-size charge corrections, 12 runs: 2 to 3 s each on 4 vCPUs, summing to 32 s.", "Its runs, timed or not, include those on the perfect crystal, and the semilocal search for the defect's structures."]}}